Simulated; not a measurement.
{"formula": "Cu2Au6Al", "space_group": "C2/m", "property": "optical response and colour of a metal", "method": {"name": "r²SCAN", "program": "dft", "known_error": "In our tests on 21 metals, its reflectance near 633 nm missed the measured one by 4 percentage points in the median, but by 19 to 28 in copper, TiN and AuAl₂, and in an earlier test by 38 in VN."}, "notes": ["The spectrum is that of independent particles, without local fields or spin–orbit coupling. The free electrons' damping isn't calculated, but taken as 0.1 eV. The transitions between bands are smeared by 0.1 eV, and their lifetimes, which would smooth peaks and dips, are left out.", "A reflectance is a flat surface's at normal incidence, and the colour is that of its mirror reflection in daylight. They and ε are means over polarisations. The film is free-standing and has that mean ε, and the sunlight is AM1.5G. The sphere is far smaller than the wavelength, and a value for a range is a mean over photon energy.", "r²SCAN puts the filled d bands of Cu and Au too high, so any transitions from them begin too low, in a true metal by some tenths of an eV.", "The lowest plasmon is taken as the first energy at which ε₁ rises through zero with an ε₂ under 2, or under 5 if that zero is sharp."], "caution": "The crystal's structure or ground state is in some doubt; see the notes after the results.", "structure": {"cell": {"a": 8.63, "b": 4.1, "c": 8.35, "beta": 104.15}, "sites": [["Cu", "4i", 0.3236, 0, 0.7681], ["Au", "4i", 0.0027, 0, 0.3123], ["Au", "4i", 0.3347, 0, 0.4422], ["Au", "4i", 0.3432, 0, 0.0937], ["Al", "2a", 0, 0, 0]], "relaxed_in": "r²SCAN", "starting_structure": "a calculated one from the Alexandria database"}, "values": {"unscreened_plasma_energy_of_free_electrons_eV": 7.08, "least_unscreened_plasma_energy_over_polarisations_eV": 6.03, "polarisation_of_plasmon_and_onset": "in the direction in which the crystal conducts best", "lowest_plasmon_eV": null, "interband_onset_eV": null, "reflectance_percent": {"450 nm": 53, "550 nm": 62, "633 nm": 78, "650 nm": 81}, "permittivity_at_633_nm": {"ε1": -13, "ε2": 6.8}, "interband_ε2": {"0.5 eV": 103, "0.75 eV": 65, "1 eV": 33, "1.25 eV": 18, "1.5 eV": 9.7, "2 eV": 6.3, "3 eV": 8.1, "5 eV": 5.0}, "plasmonic_quality_−ε1/ε2_at_633_nm": 1.8, "colour_CIELAB": {"L*": 84, "a*": 7, "b*": 10, "C*": 12}, "sunlight_absorbed_by_an_opaque_piece_percent": 23, "daylight_through_a_10_nm_film_percent": 41, "width_of_hyperbolic_range_eV": 0.0, "absorption_of_a_small_sphere_in_water_um2_per_um3": {"400 to 700 nm": 26, "700 to 1350 nm": 1.7}, "mean_interband_ε2_from_800_to_2500_nm": 41}, "ground_state": {"method": "r²SCAN", "program": "dft", "energy_above_hull_meV_per_atom": 23, "magnetic_order": "none"}, "notes_on_the_results": {"notes": ["The free electrons' plasma energy is 7.08 eV (7.8 at 5° from a, 7.3 along b and 6.0 nearly perpendicular to the ab plane). The plasmon is given for light polarised in the direction in which the crystal conducts best. That polarisation's ε₁ first rises through zero at 5.92 eV, but with an ε₂ of 4.6 that is too damped to count as a plasmon. With such a loss a zero counts only if its width is under a fifth of its energy, and this one's width is more than that energy. That polarisation has no plasmon up to 21 eV.", "Up to 8 eV, the mean ε₂ of the transitions between bands has a local peak of 8.7 at 2.7 eV. For light polarised in the direction in which the crystal conducts best, the ε₂ of the transitions between bands is already over 1 at 0.3 eV, the lowest energy that is looked at, so no onset is given.", "At 633 nm, depending on the polarisation, the reflectance runs from 76 to 80%, a contrast of 4 points.", "The absorption of a small sphere of it in water has no strong, clear peak between 0.5 and 5 eV, but rises to 82 μm² per μm³ by 5 eV. The sphere's plasmon needs ε₁ near −3.5 and a small ε₂.", "From 5.73 eV to 6.24 eV, ε₁ is negative for one polarisation and positive for another. But to count as hyperbolic it has to be larger in size than ε₂ in both, and no such range is 0.05 eV wide. Within that stretch it comes nearest at 5.93 eV, where ε is −0.10 + 4.4i at 44° from c and 0.10 + 4.3i along b.", "The remaining notes are on the crystal's structure and ground state.", "The crystal lies 23 meV per atom above another structure of this formula, one built by analogy with a form of Pd₆Cu₂Al, in space group Fmmm."]}, "run_times": {"this_property": ["r²SCAN single point with independent-particle optics (9 atoms, 450 k-points, 225-point k-mesh for the optics, 123 bands, k·p interpolation between the k-points): 1.7 min on 4 vCPUs (Intel Xeon)."]}}